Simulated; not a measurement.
{"formula": "La6TcBr10", "space_group": "P-1", "property": "relaxed structure and formation energy", "method": {"name": "r²SCAN+rVV10", "program": "dft", "known_error": "On compounds with a large volume per atom in our tests, it missed measured formation enthalpies by 0.06 eV per atom and volumes by 1.7% on average. Its competing phases and elements may have used any of our builds. Put on one zero, their energies agreed within 0.13 meV per atom in nine of ten, but about one magnetic run in fifty ended in another state."}, "notes": ["DFT took every step of the relaxation. No distortion of lower symmetry was looked for, except any that an order of spins or orbitals brings, so the crystal may be unstable against one.", "The hull is built from a list of measured and predicted phases of these elements, in the same method. Most of those were relaxed by a learned potential and then loosely by DFT, which in a few left the potential's cell as it was.", "In our tests the cohesive energies of 22 transition metals missed by 0.4 eV per atom on average, and a compound carries its elements' errors in proportion.", "The density takes Tc's mass number as 98.", "A label such as La1 counts that element's sites, in the structure's order.", "The formation energy is relative to double hcp La, hcp Tc and solid Br₂.", "Our list of phases has no other structure of this formula, so none was compared.", "Technetium has no stable isotope, so this crystal is radioactive.", "Its gap is called direct or indirect in the zone of the magnetic cell, which is twice as large as the crystal's primitive cell and folds its bands.", "r²SCAN+rVV10 can choose the wrong magnetic order, or give one to a crystal that really has none."], "caution": "Some of these results are doubtful; see the notes after them.", "structure": {"cell": {"a": 7.716, "b": 9.513, "c": 9.613, "alpha": 111.59, "beta": 108.01, "gamma": 97.4}, "sites": [["La", "2i", 0.0111, 0.8871, 0.6851], ["La", "2i", 0.1286, 0.7521, 0.0443], ["La", "2i", 0.3783, 0.1982, 0.1527], ["Tc", "1a", 0, 0, 0], ["Br", "2i", 0.1024, 0.8365, 0.3724], ["Br", "2i", 0.1822, 0.6247, 0.723], ["Br", "2i", 0.266, 0.4593, 0.0727], ["Br", "2i", 0.3935, 0.291, 0.4865], ["Br", "2i", 0.4426, 0.0761, 0.8233]], "relaxed_in": "r²SCAN+rVV10", "before_relaxation": {"source": "a guess, made by putting other elements into another crystal's structure, and relaxing or resizing it with learned potentials", "space_group": "P-1", "cell": {"a": 7.801, "b": 9.61, "c": 9.611, "alpha": 109.7, "beta": 106.76, "gamma": 97.1}, "sites": [["La", "2i", 0.0257, 0.8978, 0.6983], ["La", "2i", 0.1311, 0.7575, 0.0511], ["La", "2i", 0.373, 0.194, 0.1461], ["Tc", "1a", 0, 0, 0], ["Br", "2i", 0.089, 0.832, 0.373], ["Br", "2i", 0.203, 0.6388, 0.7378], ["Br", "2i", 0.2509, 0.4629, 0.0858], ["Br", "2i", 0.3658, 0.2875, 0.471], ["Br", "2i", 0.4496, 0.0769, 0.8248]]}}, "values": {"formation_energy_eV_per_atom": -1.851, "energy_above_hull_meV_per_atom": 0, "cohesive_energy_eV_per_atom": 4.61, "band_gap_eV": 0.6, "gap_is_direct": false, "least_direct_gap_eV": 0.64, "density_g_per_cm3": 4.79, "volume_Å3_per_atom": 35.3, "magnetic_order": "antiferromagnetic", "kind_of_order_is_decided_in_this_method": true, "net_moment_μB_per_formula_unit": 0.0, "dimensions_of_bonding": 3, "is_polar": false, "nearest_neighbours_Å": {"La–Tc": 2.79, "La–Br": 2.96}, "neighbours": {"La1": "1 Tc at 2.85 Å, 5 Br at 2.96 to 3.18 Å and 3 La (1 at 3.91, 1 at 3.98 and 1 at 4.00 Å)", "La2": "1 Tc at 2.79 Å and 5 Br at 3.03 to 3.18 Å", "La3": "1 Tc at 2.85 Å, 5 Br at 2.96 to 3.21 Å and 4 La at 3.91 to 4.14 Å", "Tc": "6 La (2 at 2.79 and 4 at 2.85 Å) [octahedron, angles 87 to 93°]", "Br1 and Br2": "3 La at 3.03 to 3.21 Å", "Br3": "3 La (1 at 3.01, 1 at 3.04 and 1 at 3.18 Å)", "Br4": "2 La at 2.96 Å (83° apart)", "Br5": "4 La (1 at 3.12, 1 at 3.15 and 2 at 3.17 Å)"}, "lowest_mixture_of_other_formulas": [{"formula": "La10Tc2Br15", "space_group": "P-1", "share_of_atoms": 0.794, "formation_energy_eV_per_atom": -1.758, "structure_is_by_analogy": true}, {"formula": "La2Br5", "space_group": "P2_1/m", "share_of_atoms": 0.206, "formation_energy_eV_per_atom": -2.213, "structure_is_from": "the Materials Project"}], "energy_above_that_mixture_meV_per_atom": 0}, "notes_on_the_results": {"notes": ["Through its 5 Br, La1 shares edges with 2 La, and corners with 6 La (La–Br–La 82 to 177°). Through its 5 Br, La2 shares edges with 2 La, and corners with 7 La (La–Br–La 80 to 177°). Through its 5 Br, La3 shares edges with 3 La, and corners with 5 La (La–Br–La 80 to 170°). That count leaves out Tc.", "Started from a learned potential's guess instead, DFT relaxes the crystal into another form, which isn't clearly lower.", "Where a spin is spread over several atoms, as here, the gap in r²SCAN+rVV10 was typically about half of HSE06's in our tests."]}, "run_times": {"relaxation_and_ground_state": ["The learned potential PET-MAD, first guess at the structure, which DFT may not use (17 atoms): 13 s on 4 vCPUs (AMD EPYC).", "r²SCAN+rVV10 single point, 65 runs: from 9 s (17 atoms, 36 k-points, spin-polarised, light settings) to 96 s (17 atoms, 80 k-points, spin-polarised) on 16 vCPUs, summing to 37 min.", "r²SCAN+rVV10 relaxation, 9 runs: from 27 s (17 atoms, 36 k-points, 6 steps) to 8.0 min (17 atoms, 36 k-points, spin-polarised, 22 steps) on 16 vCPUs (Intel Xeon), summing to 16 min.", "r²SCAN+rVV10 single point with band energies, 3 runs (34 atoms, 48 k-points, spin-polarised): from 3.1 min (bands at 15 k-points) to 4.6 min (bands at 84 k-points) on 16 vCPUs (Intel Xeon), summing to 12 min.", "Together these used 17 vCPU-hours."]}}